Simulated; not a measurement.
{"formula": "RaCaCl4", "space_group": "P2/c", "property": "electric field gradients and quadrupole couplings", "method": {"name": "r²SCAN+rVV10", "program": "dft", "known_error": "In our tests on 74 crystals, 83 quadrupole couplings of various elements lay typically 10% from the measured ones, and within 25% four times in five, though small ones can be far off."}, "notes": ["The gradients are for atoms at rest. Vzz is the tensor's principal value of largest size. A coupling is the size of eQVzz/h, for the isotope's tabulated quadrupole moment Q (Stone, IAEA, INDC(NDS)-0833, 2021). A site's number counts its element's sites in the structure's order.", "We haven't compared a gradient at Ra with measurement, so the known error doesn't cover it.", "The values leave out spin–orbit coupling.", "The remaining notes are on the crystal's structure and ground state.", "Nearly all the compounds of Ra from which the hull is built are copies of like elements' compounds, so a missing competing phase is likelier than usual.", "The gap of a halide in r²SCAN+rVV10 is typically 25 to 35% too narrow, by our tests."], "caution": "Some of these results are doubtful; see the notes after them.", "values": {"sites": {"Ra": {"Vzz_1e21_V_per_m2": -5.94, "asymmetry": 0.47}, "Ca": {"Vzz_1e21_V_per_m2": 1.22, "asymmetry": 0.95, "isotope": "43Ca", "quadrupole_coupling_size_MHz": 1.21, "highest_NQR_line_MHz": 0.233}, "Cl1": {"Vzz_1e21_V_per_m2": 1.45, "asymmetry": 0.71, "Vzz_axis": "at 32° to its shortest bond (to Ca)", "isotope": "35Cl", "quadrupole_coupling_size_MHz": 2.87, "highest_NQR_line_MHz": 1.55}, "Cl2": {"Vzz_1e21_V_per_m2": 2.85, "asymmetry": 0.57, "Vzz_axis": "at 17° to its shortest bond (to Ca)", "isotope": "35Cl", "quadrupole_coupling_size_MHz": 5.64, "highest_NQR_line_MHz": 2.97}}}, "structure": {"cell": {"a": 7.082, "b": 7.329, "c": 7.316, "beta": 99.21}, "sites": [["Ra", "2e", 0, 0.2334, 0.25], ["Ca", "2f", 0.5, 0.6733, 0.25], ["Cl", "4g", 0.2636, 0.4457, 0.993], ["Cl", "4g", 0.2578, 0.0689, 0.6017]], "relaxed_in": "r²SCAN+rVV10", "starting_structure": "a guess, made by putting other elements into another crystal's structure, with its cell estimated from like compounds, by learned potentials and a fit to DFT's volumes"}, "ground_state": {"method": "r²SCAN+rVV10", "program": "dft", "energy_above_hull_meV_per_atom": 33, "magnetic_order": "none"}, "notes_on_the_results": {"notes": ["By Löwdin's projections, Cl1's p orbital along the axis of Vzz holds 1.83 electrons, and the two across it 1.85 each on average; Cl2's p orbital along the axis of Vzz holds 1.81 electrons, and the two across it 1.86 each on average. These counts move charge from anions to cations, so they compare only between sites with like neighbours, and to about 0.03 electron. In our tests an imbalance of under 0.2 electron followed the gradient poorly.", "Where the asymmetry is near 1, Vzz's sign and axis say little."]}, "run_times": {"this_property": ["r²SCAN+rVV10 single point with electric field gradients (12 atoms, 120 k-points): 12 s on 16 vCPUs (Intel Xeon).", "r²SCAN+rVV10 single point (12 atoms, 120 k-points): 20 s on 16 vCPUs (Intel Xeon).", "Together these used 8.5 vCPU-minutes."]}}